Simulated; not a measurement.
{"formula": "BaF2", "space_group": "Fm-3m", "property": "point defect", "of": {"defect": "interstitial Li"}, "method": {"name": "r²SCAN supercell at one k-point, searched from several starting structures in PBEsol, relaxed in VASP, given its energies by single points in our DFT code, corrected for its size, and set against HSE06's band edges", "program": "VASP 6.6.1 for the supercells' structures, with our DFT code for their energies, our DFT code for the band edges and the permittivity, and pydefect 0.10.1 for the correction", "known_error": "This sort of defect wasn't checked systematically, but donors' levels deeper than 0.1 eV were 0.4 eV from measured ones on average, and anion vacancies' 0.6 eV; formation energies were 0.5 eV off for Schottky and Frenkel pairs, nearly all in halides, and a like calculation of neutral oxygen vacancies was 0.8 eV off. All those tests but the oxygen vacancies' had VASP's energies for the supercells, and not our DFT code's. The cells weren't relaxed again in our DFT code, which would usually change the energies only slightly. A capture's relaxation and emission peak are more sensitive to that."}, "notes": ["Charges from +1 to −1 were calculated, in a supercell of 48 atoms whose images lie 10.7 Å apart. There, at one mean-value k-point, away from Γ, VASP relaxed six defect structures with PBEsol, and then, with r²SCAN, the best at each charge that the defect held. A relaxation stops, often at its first step in the second functional, once it is predicted to gain under 4 meV more in the first or 8 meV in the second, and that gain is counted. One that runs out of steps may have up to 50 meV left. The size correction (after Kumagai and Oba) uses a static permittivity of 7.7.", "Only its likeliest places were calculated, so a lower one may have been missed. Only the nearest neighbours are listed, so longer bonds may be left out. HSE06 often makes so wide a gap too narrow, by a few tenths of an eV or, in the widest, by over 2 eV, so levels may lie further from one edge or both than is given, and one just inside the true gap may be missed. The edges' error also passes into the formation energies of charged states, and of those with a shallow or localised carrier.", "The remaining notes are on the crystal's structure and ground state.", "The gap of a halide in r²SCAN is typically 25 to 35% too narrow, by our tests."], "caution": "Some of these results are doubtful; see the notes after them.", "values": {"host_band_gap_eV": 8.77, "stable_charges": [1, 0], "further_charges_may_be_stable": true, "transition_levels": [{"charges": "+1/0", "above_valence_band_eV": 7.76, "below_conduction_band_eV": 1.0}], "formation_energy_with_fermi_level_at_valence_band_top_eV": {"+1": -5.72, "0": 2.04}, "formation_energy_with_fermi_level_in_mid_gap_eV": -1.33, "growth_for_these_energies": {"favours_the_defect": "most", "chemical_potentials_from_elements_at_0_K_eV": {"Li": -0.15}, "in_equilibrium_with": ["elemental Ba", "solid LiBaF₃ from the Materials Project"]}, "unpaired_electrons": {"+1": 0, "0": 1}, "capture_of_a_carrier": {"charge_before": 0, "captures": "hole", "zero_phonon_line_eV": 7.76, "relaxation_energy_eV": 1.68, "mean_phonon_energy_meV": 34, "huang_rhys_factor": null, "classical_barrier_to_nonradiative_capture_eV": null, "emission_peak_if_radiative_eV": 6.08, "emission_width_at_300_K_eV": 0.74}}, "structure": {"cell": {"a": 6.194}, "sites": [["Ba", "4a", 0, 0, 0], ["F", "8c", 0.25, 0.25, 0.25]], "relaxed_in": "r²SCAN", "starting_structure": "a measured one from the Crystallography Open Database"}, "ground_state": {"method": "r²SCAN", "program": "our DFT code", "energy_above_hull_meV_per_atom": 0, "magnetic_order": "none"}, "notes_on_the_results": {"notes": ["Aligned by the mean electrostatic potential, HSE06's valence-band top lies 1.02 eV below r²SCAN's, and its conduction-band bottom 0.39 eV above r²SCAN's, whose gap is 7.35 eV with the supercell's settings. Unless it is said below, a deep level stays put while those edges move, so its depth changes by that edge's shift.", "The formation energies and levels are from single points in our DFT code with r²SCAN, at the same k-point, on the structures that VASP relaxed: the perfect cell's and the defect's at charges of +1, 0 and −1. The elements' energies are our DFT code's too, as the chemical potentials are. The structures, the spins, the orbitals that decide which states count and the relaxation that follows a capture are VASP's. So are r²SCAN's own gap and band edges above, and the energy by which the perfect crystal traps a carrier, which therefore compares only roughly with the energies here.", "At a charge of +1, it has 4 F at 1.94 to 2.27 Å. At a charge of 0, with one unpaired electron and 45% of the atoms' spin on one Li and one Ba, it has 4 F at 2.04 to 2.11 Å. At a charge of −1, it has 4 F at 2.05 to 2.13 Å.", "From its element at 0 K, whatever else that would form, it costs 0.16 eV less.", "At a charge of 0 the defect can capture a hole from the valence-band top, which frees 7.76 eV. The atoms then move, by 5.3 amu^½ Å in mass-weighted distance, and give 1.68 eV to phonons, so the emission peaks at 6.08 eV. Of that relaxation, 0.67 eV is the correction for the cell's size, mostly for the ions' polarisation beyond it. The motion and its forces are only those within the cell. By the forces that set off that motion, the phonons' mean energy is 34 meV. That makes the band 0.56 eV wide at half its height in the cold, and 0.74 eV at 300 K. The classical barrier to capture and the Huang–Rhys factor are too sensitive to the small forces that were left on the initial structure to be given. Any error in HSE06's gap passes into these energies. Stiff modes rule the phonons' mean energy, so a Huang–Rhys factor made from it would be a lower bound. The hole is taken from its band's edge, though by this method it first traps itself in this crystal, by 1.61 eV, which would lower the zero-phonon line by as much. In our tests in GaN, this method's emission peaks were 0.15 to 0.9 eV too low.", "At a charge of −1 the defect has more electrons than its kind usually holds. The extra electrons may be trapped on the host's atoms beside it, and no run shows whether they would be lower if trapped far away.", "A charge more negative than 0 would be unusual for this defect, and isn't counted. Whether a charge more negative than 0 is stable isn't known, since that turns on an energy that this method can't give.", "These numbers aren't settled, and are only for information. With the Fermi level at the valence-band top, the formation energy came out at 10.77 eV at a charge of −1. Counted from the valence-band top, the runs put the level (0/−1) at 8.73 eV.", "F₂ is taken as no richer than at 1000 K and 1 bar, and all else is at 0 K. With the Fermi level less than 5.72 eV above the valence-band top its energy is below zero, so it would form until it had pushed the Fermi level back."]}, "run_times": {"this_property": ["Our DFT code, r²SCAN single point, 5 runs: from 4 s (3 atoms, 6×6×6 k-mesh) to 23 s (49 atoms, 1 k-point, spin-polarised) on 4 vCPUs, summing to 73 s.", "Our DFT code, HSE06 single point with band energies (3 atoms, 5×5×5 k-mesh, bands at 2 k-points): 8 s on 16 vCPUs (AMD EPYC).", "Our DFT code, r²SCAN single point with band energies (3 atoms, 7×7×7 k-mesh, bands at 4 k-points): 4 s on 4 vCPUs (AMD EPYC).", "Our DFT code, r²SCAN DFPT Γ-point phonons, permittivity and Born charges with their ground state (3 atoms, 6×6×6 k-mesh, further k-points of its own for the field's response): 9 s on 4 vCPUs (AMD EPYC).", "pydefect, finite-size charge corrections, 7 runs: 2 to 3 s each on 4 vCPUs, summing to 17 s.", "Its runs, timed or not, include those on the perfect crystal, and any on an element, but not those behind its hull of competing phases."]}}